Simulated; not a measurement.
{"formula": "FeSn2(CN)6", "space_group": "P-3", "property": "lattice thermal conductivity", "of": {"temperature_K": 300}, "method": {"name": "the phonons' Boltzmann equation with three-phonon, four-phonon and isotope scattering, and wave-like tunnelling between branches, on forces from r²SCAN+rVV10", "program": "The DFT code, phono3py 4.13 and FourPhonon 1.3, with our own scripts for the force constants", "known_error": "In our tests near 300 K, some in PBEsol, crystals that were too anharmonic for this method or had imaginary modes came out at 0.3 to 4 times the measured value."}, "notes": ["The crystal is taken as perfectly ordered, and any mixing of its elements on one kind of site, as in a solid solution, would usually lower the conductivity, and greatly if their masses differ widely.", "Wavevectors q are in the reciprocal axes of the conventional cell.", "The values leave out spin–orbit coupling.", "The remaining notes are on the crystal's structure and ground state.", "The gap in r²SCAN+rVV10 is typically 20 to 30% too narrow, by our tests."], "caution": "Some of these results are doubtful; see the notes after them.", "values": {"conductivity_W_per_m_K": null}, "structure": {"cell": {"a": 7.132, "c": 5.217}, "sites": [["Fe", "1a", 0, 0, 0], ["Sn", "2d", "1/3", "2/3", 0.4143], ["C", "6g", 0.0775, 0.2459, 0.8002], ["N", "6g", 0.1217, 0.4038, 0.6859]], "relaxed_in": "r²SCAN+rVV10", "starting_structure": "a calculated one from the Materials Project"}, "ground_state": {"method": "r²SCAN+rVV10", "program": "dft", "energy_above_hull_meV_per_atom": 249, "magnetic_order": "none"}, "notes_on_the_results": {"notes": ["The conductivity isn't settled, since the calculation gives its phonons a mean width of 8.4% of their frequencies, which is too wide for the method, whose limit is 8%. That width may be the method's error, since the crystal has stiff bonds, with phonons up to 2178 cm⁻¹, and where such bonds swing, as in a molecular ion, this method can overstate four-phonon scattering. Without four-phonon scattering, whose calculated rates are unsure once they are so high, the mean width would be 2.5%. The fitted force constants give no imaginary phonon.", "Much of the heat would pass by tunnelling between modes, which this method overestimates in a crystal of weakly bound layers, chains or molecules. The solution itself came to 1.53 W/(m K), as a mean over directions. That and the figures below may be far off, and count as no values. In our tests, crystals that were too anharmonic mostly came out at 0.4 to 0.9 times their measured conductivities, but CuI at 4 times. The force constants were fitted to the forces in 92 randomly displaced supercells, with Born charges found by perturbation theory with r²SCAN.", "By direction, the solution came to 1.66 W/(m K) in the plane of a and b, and 1.26 along c. The lowest isn't settled, since much of it is tunnelling between modes, which this method overestimates across weakly bound layers or chains.", "The heat capacity is 1.88 MJ/(m³ K). In displacements as large as classical thermal motion's, the cubic forces are 15% of the harmonic ones. The strongest bonds set that figure, which says little of a loosely held atom. Over all the modes, most of which carry little heat, the phonons' widths are on average 8.4% of their frequencies, and would be 2.5% without four-phonon scattering. Four-phonon collisions make 53% of the scattering of those that carry the heat.", "Half of the heat is carried by phonons below 39 cm⁻¹, and nine tenths below 149, in a spectrum that reaches 2178 and whose widest gap runs from 634 to 2086. Half is carried by free paths of over 11 nm, in modes that hold 0.92% of the heat capacity. Half is carried by phonons that are faster than 2.3 km/s, and half by those that live longer than 4.7 ps. These medians follow whichever modes still carry the heat, so more scattering can raise them.", "By frequency, in steps of 25 cm⁻¹ from zero, the shares of the heat are 27, 38, 13, 6, 3, 3, 2, 2 and 2%, with 3% above 225. By branch, counted from the lowest at each wavevector, the first 6 carry 30, 28, 19, 2, 2 and 2%, and the other 39 together 17%.", "These are the 8 modes with the largest shares of the heat on this mesh of 539 wavevectors, each with its number of equivalent wavevectors, its frequency, speed and lifetime, and their joint share: branch 2 at q = (1/7, 0, 0), ×6, 22 cm⁻¹, 3.0 km/s, 16 ps, 5.3%; branch 1 at q = (1/7, 0, 0), ×6, 20 cm⁻¹, 2.7 km/s, 20 ps, 5.2%; branch 3 at q = (1/7, 0, 0), ×6, 35 cm⁻¹, 4.4 km/s, 6.1 ps, 4.3%; branch 1 at q = (0, 1/7, 1/11), ×6, 23 cm⁻¹, 3.0 km/s, 11 ps, 3.0%; branch 1 at q = (1/7, 0, 1/11), ×6, 16 cm⁻¹, 1.9 km/s, 27 ps, 2.8%; branch 2 at q = (1/7, 0, 1/11), ×6, 19 cm⁻¹, 2.0 km/s, 24 ps, 2.8%; branch 2 at q = (0, 0, 1/11), ×2, 16 cm⁻¹, 2.8 km/s, 32 ps, 2.3%; branch 3 at q = (0, 0, 1/11), ×2, 16 cm⁻¹, 2.8 km/s, 32 ps, 2.3%. The modes nearest Γ also stand for the longer waves that the mesh misses, so their shares, and those of the lowest frequencies, depend on the mesh. The four-phonon rates are sampled at random, so the lifetime and share of a mode that is scattered mostly that way can be far off.", "It would be 93% higher without four-phonon scattering, the same with one isotope of each element, and the same by relaxation times. Tunnelling between modes gives 30% of it, or 0.46 W/(m K), which is left out of the shares of the heat above. Our own correction for the longest sound waves, which phono3py's mesh samples poorly, gives 10% of the conductivity. In grains of 100 nm, whose walls scatter every phonon, it is 1.33 W/(m K), or 87% as much. That includes 0.45 W/(m K) of tunnelling, which was calculated again with the walls' scattering added to the modes' widths. Of the heat in those grains, tunnelling aside, half is carried below 44 cm⁻¹ and nine tenths below 168, and the lowest three branches carry 72%. Tunnelling isn't calculated again for the mean values without four-phonon scattering and with one isotope of each element, but is held at 0.46 W/(m K).", "By the fitted force constants, the lowest optical mode at Γ is 89 cm⁻¹, with 61% of its kinetic energy on Sn and 32% on N; and the lowest mode of the waves that double the cell, at L, is 48 cm⁻¹, with 69% of its kinetic energy on Sn and 16% on N. A mode can be low because its atoms are heavy, so these shares needn't show which atom is held most loosely.", "At 300 K its phonons are strongly damped. Heat then also shifts their frequencies, which is left out, and can change the value by a third or more. The widths and the four-phonon share may be too high, and the conductivity too low, since the crystal has stiff bonds, with phonons up to 2178 cm⁻¹, and where such bonds swing, as in a molecular ion, this method can overstate four-phonon scattering.", "A separate calculation of its harmonic spectrum, by frozen waves, found no imaginary mode at its own wavevectors."]}, "run_times": {"this_property": ["Drawing of randomly displaced supercells: 2 s on 4 vCPUs (Intel Xeon).", "r²SCAN+rVV10 single point, 84 runs: from 7 s (75 atoms, 2 k-points) to 17 s (75 atoms, 2×2×2 k-mesh) on 16 vCPUs (AMD EPYC), summing to 14 min.", "r²SCAN+rVV10 single point, 12 runs: from 12 s (60 atoms, 2 k-points) to 21 s (45 atoms, 4 k-points) on 4 vCPUs (AMD EPYC), summing to 3.6 min.", "r²SCAN DFPT permittivity and Born charges with their ground state (15 atoms, 48 k-points, further k-points of its own for the field's response): 25 s on 4 vCPUs (Intel Xeon 6975P-C).", "phono3py and FourPhonon, phonon Boltzmann transport with three-phonon scattering and randomly sampled four-phonon processes, after a fit of force constants to given forces (15 atoms, 539 three-phonon q-points): 3.1 min on 16 vCPUs (Intel Xeon).", "Together these used 4.9 vCPU-hours."]}}